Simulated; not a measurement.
{"film": "amorphous InGaZnO₄ (cooled at 3 K/ps)", "defect": "one H in an oxygen vacancy", "method": "Plane-wave PAW DFT in VASP 6.6.1, with the potentials In_d, Ga_d_GW, Zn, O and H, at 450 eV, in a periodic amorphous cell of about 72 metal atoms, made self-consistent at the one k-point (¼, ¼, ¼). Each run begins with a rough one in PBEsol, which in a charged cell gives a BRMIX warning, as it starts from neutral atoms. Every run is a single point at a structure that r²SCAN relaxed in our DFT code, in a cell that a learned potential had quenched. A defect's structure is a minimum from a search about one site. It needn't be the lowest there, nor its charge the stable one. The cell has one defect for about 100 O, and a uniform background cancels any charge. Its O are matched to the perfect film's by the least movement, which also names any vacant site, and a distance from the defect is from the nearest of that site and its H. r²SCAN and LAK are meta-GGAs, and HSE06 is a screened hybrid. A shift is a core electron's binding energy, as XPS sees it, less its element's mean in the perfect cell. An initial-state shift has no hole, and is that of the depth of r²SCAN's 1s level, for the metals too. A shift with the hole comes from the cost in total energy of taking an electron from one atom's O 1s, In 3d, Ga 2p or Zn 2p shell and out of the cell, while the valence electrons relax, without spin, and the atoms and the other core electrons are held. That cost less the 1s level's depth is set against its mean over eight O, or two atoms of that metal, drawn at random from the perfect cell, and the difference is added to the initial-state shift. A defect's cell is aligned with the perfect one on the levels of the half of the atoms that lie furthest from the defect. The atoms described are any hydroxyl's O, the nearest metal to any H on metal and, where electrons are trapped, the nearby metal or pair of metals whose spheres gain most s electrons in r²SCAN. Beside an H, those must also match the metals that hold the electrons in our DFT code. If that leaves no O or no metal, the most changed one is added, which is that within 4 Å whose 1s level the defect moves most, up or down. In, Ga and Zn count as bonded to O within 2.65, 2.35 and 2.5 Å, and to H within 2.45, 2.2 and 2.25, and H to O within 1.3.", "film's_making": "The film is modelled by 8 cubic, periodic and stoichiometric cells of 168 atoms, with no surface and no hydrogen of their own. A learned potential cooled each from a melt, at 3 K/ps from 1,900 to 700 K, at no pressure. r²SCAN relaxed the cells to zero pressure, though a cube keeps a shear stress of about 1 GPa, and aged them: it put a vacancy (neutral, and +2) or a proton at each O, or a hydride beside each metal atom, relaxed, undid that and relaxed again, and kept any form that was over 0.04 eV lower with no O–O or metal–metal bond. A wider search can still find lower ones. A sputtered or ALD film isn't made so, and its structure may differ.", "known_errors": "An initial-state shift can have the wrong sign beside a defect: in our first 450 or so defects, r²SCAN's hole added 0.4 to 1.0 eV at a hydroxyl, and took 0.3 to 1.0 eV from a metal with trapped electrons, 0.2 ± 0.1 from a hydride's metal and 0.1 ± 0.2 from an O beside a vacancy. Beside a charged defect that was alone, with no free carriers, the shifts would be roughly 0.2 eV higher for each positive charge and lower for each negative one, which can be 100% of them, and that isn't added. The few drawn atoms leave the zero of the shifts with a hole unsure by about 0.04 eV, or 8% of a shift of 0.5 eV. In five defects' cells, a cutoff of 600 eV or four k-points moved r²SCAN's shifts by at most 0.01 eV, or 2% of their mean size. Between gases, such shifts were within about 5% of those of PySCF with all electrons, though each metal had only two or three gases. No larger cell was tried, and no second code has repeated a film.", "lab_check": "Against hydroxyls' measured O 1s shifts in eight crystalline hydroxides and oxyhydroxides, r²SCAN's were 14% (0.16 eV) off on average, mostly too small, which passes our bar of 25%. LAK's and HSE06's were 12% off. In amorphous InGaZnO₄, ZnGa₂O₄ and ZnAl₂O₄, seven separations of O 1s from a metal's line, less the same in that metal's own oxide, were 92% (0.23 eV) off in r²SCAN, which misses that bar, though the sources themselves scatter by 0.1 to 0.3 eV. The shifts of metal–metal bonds in GaSe and InSe had the right sign and were 33% too small, but are too few for a test. No shift at a vacancy or a hydride was checked.", "series": "XPS shifts: single H atoms in oxygen vacancies in amorphous InGaZnO₄ (cooled at 3 K/ps)", "cell": {"name": "cell 5, site 127", "atoms_with_no_defect": "In24 Ga24 Zn24 O96", "side_Å": 12.88, "film's_density_g/cm³": 5.88}, "charge": "+1", "hydrogen_is": "H on metal", "metals_about_the_vacant_site_in_the_perfect_film": "In2Zn", "atoms_within_4_Å_of_the_defect_or_described_below,_by_their_numbers_in_this_cell,_xyz_in_Å": "the vacant site: 0.16 0.06 0.02; H 167: 0.00 0.00 0.00; Zn 52: -1.51 0.82 0.24; In 17: 0.51 -1.18 1.62; In 8: 1.06 -0.81 -1.62; O 133: 1.13 -2.41 -0.08; O 103: -1.49 0.95 2.14; O 123: -1.10 -1.77 -1.98; O 163: 0.53 0.91 -2.73; O 128: 1.11 0.58 2.75; O 89: -1.69 2.24 -1.21; O 114: 0.01 2.98 0.99; O 122: -1.30 -2.09 1.88; O 156: 2.73 1.93 0.61; O 76: 3.11 -0.31 -1.30; Ga 28: -0.05 2.08 2.66; Zn 50: -2.83 -1.11 -1.45; O 110: -3.42 0.39 -0.09; Zn 70: -1.11 1.76 -3.19; Ga 24: 3.66 1.43 -0.88; Ga 35: 1.81 3.45 0.89; Ga 44: -1.43 3.65 -0.02; In 13: -0.18 -3.70 -1.29", "atoms": [{"line": "O 1s of atom 133", "is": "the most changed O within 4 Å", "neighbours_(and_how_many_O_each_metal_has)": "In at 2.19 Å (4 O), In at 2.20 Å (5 O), In at 2.22 Å (5 O), In at 2.30 Å (6 O)", "from_the_defect_Å": 2.65, "in_the_perfect_film": "In at 2.15 Å (5 O), In at 2.18 Å (6 O), In at 2.21 Å (5 O), In at 2.35 Å (6 O)", "moved_from_there_Å": 0.17, "initial-state_shift_in_r²SCAN_eV": 0.52, "of_which_the_change_from_the_perfect_film_eV": 0.5, "shift_with_the_hole_eV": {"r²SCAN": 0.09, "LAK": 0.1, "HSE06": 0.12}}, {"line": "Zn 2p of atom 52", "is": "the nearest metal to an H on metal", "neighbours": "O at 1.90, 1.98 and 2.04 Å; H at 1.74 Å; nearest metal Ga at 2.85 Å", "from_the_defect_Å": 1.74, "in_the_perfect_film": "O at 1.87, 1.95, 1.96 and 2.12 Å; nearest metal Ga at 2.85 Å", "moved_from_there_Å": 0.06, "initial-state_shift_in_r²SCAN_eV": 1.07, "of_which_the_change_from_the_perfect_film_eV": 1.01, "shift_with_the_hole_eV": {"r²SCAN": 0.7, "LAK": 0.73, "HSE06": 0.73}}], "other_atoms_within_4_Å": {"columns": "the atom (and its neighbours), its distance from the defect in Å, its initial-state shift in r²SCAN, and the change in that from the perfect film, in eV", "rows": ["In 17 (4 O and 1 H, was 5 O) 2.05 0.80 0.81", "In 8 (5 O and 1 H, was 6 O) 2.06 0.48 0.68", "O 103 (InGaZn) 2.77 -0.38 0.15", "O 123 (In2GaZn) 2.87 0.66 0.23", "O 163 (InGaZn) 2.90 0.35 0.34", "O 128 (In3Ga) 2.94 0.53 0.22", "O 89 (GaZn3) 3.05 0.45 0.25", "O 114 (Ga3) 3.08 0.46 0.12", "O 122 (InGa2) 3.10 -0.10 0.13", "O 156 (InGa2) 3.23 -0.10 0.16", "O 76 (In2Ga) 3.25 0.04 0.00", "Ga 28 (5 O, was 4 O) 3.33 0.17 0.17", "Zn 50 (4 O) 3.36 0.65 0.10", "O 110 (InZn4) 3.44 0.42 0.19", "Zn 70 (4 O) 3.80 0.24 0.15", "Ga 24 (4 O) 3.87 -0.51 0.05", "Ga 35 (4 O) 3.87 0.38 0.15", "Ga 44 (4 O) 3.92 0.09 0.09", "In 13 (5 O) 3.92 -0.06 0.17"]}, "initial-state_shifts_in_r²SCAN_of_the_cell's_95_O": {"mean_change_from_the_perfect_film_of_the_11_within_4_Å_eV": 0.21, "greatest_eV": {"here": 0.66, "at_the_same_sites_in_the_perfect_film": 0.79}, "number_over_+0.8_eV": {"here": 0, "at_the_same_sites_in_the_perfect_film": 0}}, "rough_addition_to_the_shifts_beside_the_defect_if_it_were_alone,_with_no_background_or_free_carriers,_as_a_point_charge_in_the_film's_calculated_static_permittivity_eV": 0.2, "mean_seconds_for_one_hole_on_16_vCPUs,_with_the_last_two_starting_from_r²SCAN's_orbitals": {"the start in PBEsol": 302, "r²SCAN": 546, "LAK": 508, "HSE06": 2486}, "run_times": ["r²SCAN ground state, with core levels and field gradients, in VASP, 2 runs (168 atoms): 662 to 863 s each on 16 vCPUs (AMD EPYC, Intel Xeon).", "single points with a core hole in r²SCAN, then LAK, then HSE06, in VASP, 2 runs (168 atoms): 3,244 to 4,444 s each on 16 vCPUs (AMD EPYC, Intel Xeon).", "LAK ground state, with core levels and field gradients, in VASP (168 atoms): 871 s on 16 vCPUs (AMD EPYC).", "HSE06 ground state, with core levels and field gradients, in VASP (168 atoms): 3,382 s on 16 vCPUs (AMD EPYC)."]}